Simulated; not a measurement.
{"formula": "CuFe2(PO4)3", "space_group": "R-3c", "property": "relaxed structure and formation energy", "method": {"name": "r²SCAN+U (U = 2.5 eV on Fe)", "program": "dft", "known_error": "On oxides and halides with a U in our tests, it missed measured formation enthalpies by 0.03 eV per atom and volumes by 1% on average. Its competing phases and elements may have used any of our builds. Put on one zero, their energies agreed within 0.13 meV per atom in nine of ten, but about one magnetic run in fifty ended in another state."}, "notes": ["A learned potential took the relaxation's first steps, and DFT finished it. No distortion of lower symmetry was looked for, except any that an order of spins or orbitals brings, so the crystal may be unstable against one.", "The hull is built from a list of measured and predicted phases of these elements, in the same method. Most of those were relaxed by a learned potential and then loosely by DFT, which in a few left the potential's cell as it was.", "The energies of the metals with a U, and of O₂, F₂ and Cl₂, each have a shift that is fitted to measured formation enthalpies.", "A label such as O1 counts that element's sites, in the structure's order.", "Through its 6 O, Cu shares faces with 2 Fe, and corners with 6 P. Through its 6 O, Fe shares a face with 1 Cu, and corners with 6 P. Through its 4 O, P shares corners with 2 Cu and 4 Fe.", "The formation energy is relative to fcc Cu, Fe's fitted energy, black P (measured enthalpies usually start from red P or else from white P, which lies higher) and O₂'s fitted energy.", "r²SCAN binds monovalent Cu in oxides too weakly against divalent Cu and the metal, by about 0.1 eV for each Cu atom in our test against measurement. So it makes Cu₂O unstable against CuO and Cu, though the real one is stable.", "r²SCAN+U can choose the wrong magnetic order, or give one to a crystal that really has none."], "caution": "Some of these results are doubtful; see the notes after them.", "values": {"formation_energy_eV_per_atom": -1.982, "energy_above_hull_meV_per_atom": 68, "band_gap_eV": 0.37, "gap_is_direct": false, "least_direct_gap_eV": 0.43, "density_g_per_cm3": 3.58, "volume_Å3_per_atom": 11.85, "magnetic_order": "antiferromagnetic", "kind_of_order_is_decided_in_this_method": true, "net_moment_μB_per_formula_unit": 0.0, "dimensions_of_bonding": 3, "is_polar": false, "nearest_neighbours_Å": {"P–O": 1.51, "Fe–O": 1.91, "Cu–O": 2.09}, "neighbours": {"Cu": "6 O at 2.09 Å", "Fe": "6 O (3 at 1.91 and 3 at 2.06 Å) [FeO₆ octahedron, angles 76 to 100°]", "P": "4 O (2 at 1.51 and 2 at 1.56 Å)", "O1": "1 P at 1.51 Å and 1 Fe at 1.91 Å (P–O–Fe 151°)", "O2": "1 P at 1.56 Å, 1 Fe at 2.06 Å and 1 Cu at 2.09 Å"}, "shortest_distances_of_other_pairs_Å": {"Cu–Fe": 2.94}, "lowest_mixture_of_other_formulas": [{"formula": "Cu3Fe4(PO4)6", "space_group": "P-1", "share_of_atoms": 0.514, "formation_energy_eV_per_atom": -2.043, "structure_is_from": "OQMD"}, {"formula": "CuFe2(P2O7)2", "space_group": "P2_1/c", "share_of_atoms": 0.292, "formation_energy_eV_per_atom": -2.172, "structure_is_from": "the Materials Project"}, {"formula": "FePO4", "space_group": "P-1", "share_of_atoms": 0.167, "formation_energy_eV_per_atom": -2.197, "structure_is_from": "the Materials Project"}, {"formula": "O2", "share_of_atoms": 0.028}], "energy_above_that_mixture_meV_per_atom": 68}, "structure": {"cell": {"a": 8.536, "c": 20.286}, "sites": [["Cu", "6b", 0, 0, 0], ["Fe", "12c", 0, 0, 0.1449], ["P", "18e", 0.2974, 0, 0.25], ["O", "36f", 0.0115, 0.2041, 0.3116], ["O", "36f", 0.013, 0.1778, 0.9266]], "relaxed_in": "r²SCAN+U (U = 2.5 eV on Fe)", "before_relaxation": {"source": "a calculated one from the Materials Project", "space_group": "R-3c", "cell": {"a": 8.618, "c": 20.699}, "sites": [["Cu", "6b", 0, 0, 0], ["Fe", "12c", 0, 0, 0.1443], ["P", "18e", 0.2959, 0, 0.25], ["O", "36f", 0.0086, 0.2019, 0.3111], ["O", "36f", 0.0152, 0.1799, 0.9249]]}}, "notes_on_the_results": {"notes": ["The FePO₄ in the mixture lies 17 meV per atom below a measured form, which is in space group P3_121 (COD 1518115).", "No other structure of this formula was found to lie lower.", "Occupations of the d shells' natural orbitals, out of 1 for each spin, with U = 2.5 eV on Fe: Fe, majority 1.00, 0.99 × 2, 0.98 × 2 and minority 0.22 × 2, 0.11 × 2, 0.08.", "The electrons with a U may settle in several states, and this is the lowest that a search found in this cell.", "The band gap is indirect, from a point near k = (0, 0, 0.71) to the zone-boundary point k = (0.5, 0, 0.5). The least direct gap lies at the zone-boundary point k = (0.5, 0, 0.5). Here k is in the reciprocal axes of the conventional cell.", "The crystal has moments on Cu, which has no U, and in our tests on such compounds the gap in r²SCAN+U was typically a third of HSE06's."]}, "run_times": {"relaxation_and_ground_state": ["The learned potential PET-OMat, first guess at the structure, which DFT may not use (36 atoms): 13 s on 4 vCPUs (AMD EPYC).", "r²SCAN+U single point, 5 runs (36 atoms): from 19 s (16 k-points, spin-polarised, light settings) to 31 s (3×3×3 k-mesh, spin-polarised) on 4 vCPUs (AMD EPYC), summing to 2.0 min.", "r²SCAN+U single point, 24 runs (spin-polarised): from 11 s (36 atoms, 50 k-points, light settings) to 34 s (36 atoms, 6×6×6 k-mesh) on 16 vCPUs (AMD EPYC), summing to 7.5 min.", "r²SCAN+U search for the lowest filling of the orbitals, 2 runs (36 atoms, 9 k-points, spin-polarised, light settings): 24 to 79 s each on 4 vCPUs (AMD EPYC).", "r²SCAN+U relaxation, 3 runs (36 atoms, spin-polarised): from 24 s (50 k-points, 6 steps) to 37 s (108 k-points, 7 steps) on 16 vCPUs (AMD EPYC), summing to 88 s.", "r²SCAN+U single point (36 atoms, 3×3×3 k-mesh, spin-polarised): 12 min on 4 vCPUs (AMD EPYC).", "r²SCAN+U single point with band energies, 2 runs (36 atoms, 98 k-points, spin-polarised): 42 s (bands at 60 k-points) and 47 s (bands at 81 k-points) on 16 vCPUs (AMD EPYC).", "Together these used 3.8 vCPU-hours."]}}